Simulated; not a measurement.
{"formula": "In2GaSnSe6", "space_group": "C2/c", "property": "relaxed structure and formation energy", "method": {"name": "r²SCAN+rVV10", "program": "dft"}, "notes": ["A learned potential took the relaxation's first steps, and DFT finished it. No distortion of lower symmetry was looked for, except any that an order of spins or orbitals brings, so the crystal may be unstable against one.", "The values with spin–orbit coupling rest on a further run, with no atom moved. All the others leave it out.", "The hull is built from a list of measured and predicted phases of these elements, in the same method. Most of those were relaxed by a learned potential and then loosely by DFT, which in a few left the potential's cell as it was.", "The states at the Fermi level are averaged over about 0.1 eV.", "A label such as Se1 counts that element's sites, in the structure's order.", "Our list of phases has no other structure of this formula, so none was compared."], "values": {"formation_energy_eV_per_atom": -0.528, "energy_above_hull_meV_per_atom": 102, "cohesive_energy_eV_per_atom": 3.33, "band_gap_eV": 0.0, "states_at_fermi_level_per_eV_per_atom": 0.17, "unenhanced_sommerfeld_coefficient_mJ_per_K2_per_mol_of_atoms": 0.39, "density_g_per_cm3": 5.44, "volume_Å3_per_atom": 27.24, "magnetic_order": "none", "formation_energy_with_spin_orbit_eV_per_atom": -0.525, "band_gap_with_spin_orbit_eV": 0.0, "states_at_fermi_level_with_spin_orbit_per_eV_per_atom": 0.17, "dimensions_of_bonding": 3, "is_polar": false, "nearest_neighbours_Å": {"Ga–Se": 2.43, "In–Se": 2.6, "Sn–Se": 2.84}, "neighbours": {"In": "5 Se at 2.60 to 2.92 Å", "Ga": "4 Se (2 at 2.43 and 2 at 2.44 Å) [GaSe₄, with angles of 96, 104, 106 and 146°]", "Sn": "6 Se (2 at 2.84, 2 at 2.89 and 2 at 2.95 Å) [SnSe₆ octahedron, angles 77 to 114°]", "Se1": "3 In (1 at 2.60, 1 at 2.64 and 1 at 2.78 Å)", "Se2": "1 Ga at 2.44 Å, 2 Sn at 2.84 and 2.89 Å and 1 In at 2.92 Å", "Se3": "1 Ga at 2.43 Å, 1 In at 2.61 Å (Ga–Se–In 114°) and 1 Sn at 2.95 Å"}, "shortest_distances_of_other_pairs_Å": {"Ga–Sn": 3.6, "In–In": 3.69}, "lowest_mixture_of_other_formulas": [{"formula": "InGaSe3", "space_group": "P6_1", "share_of_atoms": 0.5, "formation_energy_eV_per_atom": -0.694, "structure_is_from": "the Materials Project"}, {"formula": "In2Se3", "space_group": "I4_1/amd", "share_of_atoms": 0.25, "formation_energy_eV_per_atom": -0.674, "structure_is_by_analogy": true}, {"formula": "SnSe2", "space_group": "P-3m1", "share_of_atoms": 0.15, "formation_energy_eV_per_atom": -0.443, "structure_is_from": "the Materials Project"}, {"formula": "SnSe", "space_group": "Pnma", "share_of_atoms": 0.1, "formation_energy_eV_per_atom": -0.478, "structure_is_from": "the Materials Project"}], "energy_above_that_mixture_meV_per_atom": 102}, "structure": {"cell": {"a": 12.41, "b": 13.229, "c": 7.11, "beta": 111}, "sites": [["In", "8f", 0.1202, 0.0868, 0.1553], ["Ga", "4e", 0, 0.6697, 0.25], ["Sn", "4e", 0, 0.3974, 0.25], ["Se", "8f", 0.1192, 0.0968, 0.5249], ["Se", "8f", 0.1306, 0.4413, 0.6599], ["Se", "8f", 0.1389, 0.2763, 0.0716]], "relaxed_in": "r²SCAN+rVV10", "before_relaxation": {"source": "a calculated one from the Alexandria database", "space_group": "C2/c", "cell": {"a": 12.746, "b": 13.613, "c": 7.228, "beta": 111.09}, "sites": [["In", "8f", 0.1117, 0.0895, 0.1436], ["Ga", "4e", 0, 0.6669, 0.25], ["Sn", "4e", 0, 0.4044, 0.25], ["Se", "8f", 0.123, 0.09, 0.5192], ["Se", "8f", 0.1304, 0.441, 0.6628], ["Se", "8f", 0.1345, 0.2755, 0.0699]]}}, "notes_on_the_results": {"notes": ["Through its 5 Se, In shares edges with 2 In, and corners with 2 In (In–Se–In 108°), 2 Ga and 3 Sn. Through its 4 Se, Ga shares edges with 3 Sn, and corners with 4 In. Through its 6 Se, Sn shares edges with 3 Ga and 2 Sn, and corners with 6 In.", "The formation energy is relative to fcc In, α-Ga, grey Sn and trigonal Se.", "No lower state came from starting with parallel or opposed spins.", "It has no gap, as the valence and conduction bands overlap, by at least 0.39 eV.", "With spin–orbit coupling it has no gap, as the valence and conduction bands overlap by at least 0.39 eV. Without it there is none, as they overlap by at least 0.39 eV. The two overlaps come from different k-points, so a change in them needn't all be the coupling's."], "on_the_method": {"known_error": "On compounds with a large volume per atom in our tests, it missed measured formation enthalpies by 0.06 eV per atom and volumes by 1.7% on average. Its competing phases and elements may have used any of our builds. Put on one zero, their energies agreed within 0.13 meV per atom in nine of ten, but about one magnetic run in fifty ended in another state."}}, "run_times": {"relaxation_and_ground_state": ["The learned potential PET-MAD, first guess at the structure, which DFT may not use (20 atoms): 10 s on 4 vCPUs (Intel Xeon).", "r²SCAN+rVV10 single point, 12 runs: from 8 s (20 atoms, 60 k-points, light settings) to 1.9 min (40 atoms, 40 k-points, spin-polarised, light settings) on 16 vCPUs, summing to 7.4 min.", "r²SCAN+rVV10 relaxation (20 atoms, 80 k-points, 9 steps): 30 s on 16 vCPUs (AMD EPYC).", "r²SCAN+rVV10 single point with band energies, 2 runs (20 atoms, 90 k-points): 21 s (bands at 35 k-points) and 61 s (bands at 170 k-points) on 16 vCPUs (AMD EPYC).", "r²SCAN+rVV10 single point with density of states (20 atoms, 36 k-points, 288-point k-mesh for the density of states): 18 s on 16 vCPUs (AMD EPYC).", "r²SCAN+rVV10+SOC single point with density of states (20 atoms, 36 k-points, 288-point k-mesh for the density of states): 59 s on 16 vCPUs (AMD EPYC).", "r²SCAN+rVV10+SOC single point with band energies (20 atoms, 36 k-points, bands at 11 k-points): 46 s on 16 vCPUs (Intel Xeon).", "Together these used 3.0 vCPU-hours."]}}